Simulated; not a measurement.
{"formula": "CaGe2O5", "space_group": "C2/c", "property": "point defect", "of": {"defect": "Cl on O's site", "site": ["O", "8f", 0.1934, 0.44, 0.9267]}, "method": {"name": "HSE06 supercell at one k-point, with the atoms held where r²SCAN left them after a search in PBEsol, and corrected for its size", "program": "VASP 6.6.1, with our DFT code for the band gap and the permittivities, and pydefect 0.10.1 for the correction"}, "notes": ["Only the nearest neighbours are listed, so longer bonds may be left out.", "The remaining notes are on the crystal's structure and ground state.", "A measured crystal that otherwise matches it is reported with a distortion to a lower symmetry, which the calculated one lacks.", "The gap in r²SCAN is typically 20 to 30% too narrow, by our tests."], "caution": "Some of these results are doubtful; see the notes after them.", "values": {"host_band_gap_eV": 4.63, "stable_charges": [1, -1], "transition_levels": [{"charges": "+1/-1", "above_valence_band_eV": 4.0, "below_conduction_band_eV": 0.62}]}, "structure": {"cell": {"a": 6.558, "b": 8.786, "c": 6.887, "beta": 113.21}, "sites": [["Ca", "4e", 0, 0.3291, 0.25], ["Ge", "4a", 0, 0, 0], ["Ge", "4e", 0, 0.685, 0.25], ["O", "4e", 0, 0.0689, 0.25], ["O", "8f", 0.1055, 0.202, 0.6017], ["O", "8f", 0.1934, 0.44, 0.9267]], "relaxed_in": "r²SCAN", "starting_structure": "a calculated one from the Materials Project"}, "ground_state": {"method": "r²SCAN", "program": "our DFT code", "energy_above_hull_meV_per_atom": 0, "magnetic_order": "none"}, "notes_on_the_results": {"notes": ["Charges from +1 to −1 were calculated, in a supercell of 80 atoms whose images lie 9.8 Å apart. There, at one mean-value k-point, away from Γ, VASP relaxed 13 defect structures with PBEsol, and then, with r²SCAN, the best at each charge that the defect held. A relaxation stops, often at its first step in the second functional, once it is predicted to gain under 4 meV more in the first or 8 meV in the second, and that gain is counted. One that runs out of steps may have up to 50 meV left. The size correction (after Kumagai and Oba) uses a static permittivity of 10.7 to 12.2 by axis. Of three sites it is on the one that is lowest at a charge of +1, by 1.12 and 1.13 eV in PBEsol. Its other charges were started only there, and on another site its levels may differ.", "VASP then ran HSE06 on four of the defect's structures and on the perfect cell, with the atoms held. Those are the states that were stable in r²SCAN or might become so, and the hybrid hasn't tested any other charge. The valence-band top is the perfect cell's highest level, moved by r²SCAN's step from its k-point to the true top, and the gap of 4.6 eV is HSE06's by our DFT code.", "As the Fermi level rises through the gap, the defect's charge goes from +1 to −1. (+1/−1) lies 4.00 eV above the valence-band top and 0.62 eV below the conduction-band bottom. It takes more than one electron at once (negative U), and there the charge 0 lies 0.58 eV higher by a hydrogen-like estimate.", "Counting from the valence-band top, the study from r²SCAN's energies, in the same gap, has (+1/−1) at 3.96 eV.", "At a charge of +1, it has 2 Ge at 2.40 to 2.48 Å, 2 Ca at 2.66 to 2.84 Å and 3 O at 2.74 to 2.90 Å, where O had 2 Ge at 1.75 to 1.94 Å, 1 Ca at 2.45 Å and 3 O at 2.60 to 2.82 Å, and lies 0.3 Å off the site, and one Ge atom has moved 0.7 Å away from the defect's site. At a charge of −1, it has 3 Ge at 2.41 to 3.07 Å, 3 Ca at 2.69 to 3.38 Å and 4 O at 2.76 to 2.87 Å, where O had 3 Ge at 1.75 to 3.24 Å, 1 Ca at 2.45 Å and 4 O at 2.60 to 2.82 Å, and lies 0.3 Å off the site, and one Ge atom has moved 1.1 Å away from the defect's site.", "HSE06 often makes so wide a gap too narrow, by a few tenths of an eV or, in the widest, by over 2 eV, so levels may lie further from one edge or both than is given, and one just inside the true gap may be missed.", "Another form of this crystal is 2 meV per atom lower, so this one may be unstable to a distortion that this supercell can't hold."], "on_the_method": {"known_error": "Twenty donors' levels were 0.13 eV from measured ones on average, but the eight deeper than 0.1 eV were 0.3 off and the worst 1.2."}}, "run_times": {"this_property": ["Our DFT code, r²SCAN single point (16 atoms, 48 k-points): 11 s on 4 vCPUs (Intel Xeon).", "Our DFT code, HSE06 single point with band energies (16 atoms, 30 k-points, bands at 1 k-point): 35 s on 16 vCPUs (Intel Xeon).", "Our DFT code, r²SCAN single point with band energies (16 atoms, 135 k-points, bands at 4 k-points): 22 s on 4 vCPUs (Intel Xeon).", "Our DFT code, r²SCAN DFPT Γ-point phonons, permittivity and Born charges with their ground state (16 atoms, 48 k-points, further k-points of its own for the field's response): 35 s on 16 vCPUs (AMD EPYC).", "pydefect, finite-size charge corrections, 18 runs: 2 to 3 s each on 4 vCPUs (AMD EPYC), summing to 40 s.", "Its runs, timed or not, include those on the perfect crystal, and the semilocal search for the defect's structures."]}}